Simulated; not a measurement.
{"formula": "LaIn(PO4)2", "space_group": "P-3", "property": "relaxed structure and formation energy", "method": {"name": "r²SCAN", "program": "dft", "known_error": "On oxides and halides in our tests, it missed measured formation enthalpies by 0.07 eV per atom and volumes by 1% on average. Its competing phases and elements may have used one too. Put on one zero, their energies agreed within 0.13 meV per atom in nine of ten, but about one magnetic run in fifty ended in another state."}, "notes": ["The hull is built from a list of measured and predicted phases of these elements, in the same method. Most of those were relaxed by a learned potential and then loosely by DFT, which in a few left the potential's cell as it was.", "A label such as O1 counts that element's sites, in the structure's order.", "Our list of phases has no other structure of this formula, so none was compared.", "The gap in r²SCAN is typically 20 to 30% too narrow, by our tests."], "structure": {"cell": {"a": 5.008, "c": 7.201}, "sites": [["La", "1a", 0, 0, 0], ["In", "1b", 0, 0, 0.5], ["P", "2d", "1/3", "2/3", 0.2328], ["O", "2d", "1/3", "2/3", 0.0204], ["O", "6g", 0.0872, 0.3438, 0.2981]], "relaxed_in": "r²SCAN", "before_relaxation": {"source": "a calculated one from the Alexandria database", "space_group": "P-3", "cell": {"a": 5.138, "c": 7.209}, "sites": [["La", "1a", 0, 0, 0], ["In", "1b", 0, 0, 0.5], ["P", "2d", "1/3", "2/3", 0.2273], ["O", "2d", "1/3", "2/3", 0.0139], ["O", "6g", 0.113, 0.3421, 0.2935]]}}, "values": {"formation_energy_eV_per_atom": -2.718, "energy_above_hull_meV_per_atom": 57, "cohesive_energy_eV_per_atom": 5.7, "band_gap_eV": 4.83, "gap_is_direct": false, "least_direct_gap_eV": 4.85, "density_g_per_cm3": 4.71, "volume_Å3_per_atom": 13.03, "magnetic_order": "none", "dimensions_of_bonding": 3, "is_polar": false, "nearest_neighbours_Å": {"P–O": 1.53, "In–O": 2.13, "La–O": 2.65}, "neighbours": {"La": "12 O (6 at 2.65 and 6 at 2.89 Å) [distorted LaO₁₂ cuboctahedron]", "In": "6 O at 2.13 Å [InO₆ octahedron, angles 78 to 102°]", "P": "4 O (1 at 1.53 and 3 at 1.54 Å)", "O1": "1 P at 1.53 Å and 3 La at 2.89 Å", "O2": "1 P at 1.54 Å, 1 In at 2.13 Å (P–O–In 143°) and 1 La at 2.65 Å"}, "shortest_distances_of_other_pairs_Å": {"La–In": 3.6}, "lowest_mixture_of_other_formulas": [{"formula": "InPO4", "space_group": "Cmcm", "share_of_atoms": 0.5, "formation_energy_eV_per_atom": -2.253, "structure_is_from": "the Materials Project"}, {"formula": "LaPO4", "space_group": "P2_1/c", "share_of_atoms": 0.5, "formation_energy_eV_per_atom": -3.298, "structure_is_from": "the Materials Project"}], "energy_above_that_mixture_meV_per_atom": 57}, "notes_on_the_results": {"notes": ["DFT reaches this structure both by itself and after a learned potential has taken the relaxation's first steps. No distortion of lower symmetry was looked for, except any that an order of spins or orbitals brings, so the crystal may be unstable against one.", "Through its 12 O, La shares faces with 2 In, and edges with 6 La and 6 P. Through its 6 O, In shares faces with 2 La, and corners with 6 P. Through its 4 O, P shares edges with 3 La, and corners with 3 In.", "The formation energy is relative to double hcp La, tetragonal In, black P (measured enthalpies usually start from red P or else from white P, which lies higher) and O₂ molecules.", "No moments survive from a start with parallel spins.", "The band gap is indirect, from A to a point near k = (0.65, −0.33, 0.23). The least direct gap lies at A. Here k is in the reciprocal axes of the conventional cell."]}, "run_times": {"relaxation_and_ground_state": ["The learned potential PET-MAD, first guess at the structure, which DFT may not use (12 atoms): 16 s on 4 vCPUs (AMD EPYC).", "r²SCAN single point, 3 runs (12 atoms): from 14 s (288 k-points) to 16 s (72 k-points, spin-polarised) on 4 vCPUs (AMD EPYC), summing to 45 s.", "r²SCAN relaxation, 2 runs (12 atoms): 9 s (36 k-points, 7 steps) and 13 s (72 k-points, 8 steps) on 4 vCPUs (AMD EPYC).", "r²SCAN single point with band energies, 2 runs (12 atoms, 72 k-points): 12 s (bands at 25 k-points) and 17 s (bands at 69 k-points) on 4 vCPUs (AMD EPYC).", "Together these used 7.5 vCPU-minutes."]}}